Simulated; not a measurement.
{"formula": "K2PbZn2Se4", "space_group": "C2/m", "property": "relaxed structure and formation energy", "method": {"name": "r²SCAN+rVV10", "program": "dft"}, "notes": ["A learned potential took the relaxation's first steps, and DFT finished it. No distortion of lower symmetry was looked for, except any that an order of spins or orbitals brings, so the crystal may be unstable against one.", "The values with spin–orbit coupling rest on a further run, with no atom moved. All the others leave it out. In our tests on four compounds of Pb, formation energies lay 0.12 eV per atom below measured enthalpies on average without the coupling, and 0.03 below with it.", "The hull is built from a list of measured and predicted phases of these elements, in the same method. Most of those were relaxed by a learned potential and then loosely by DFT, which in a few left the potential's cell as it was.", "Without spin–orbit coupling, which lowers free atoms of Tl, Pb, Bi and Po, the cohesive energy is too high.", "A label such as Se1 counts that element's sites, in the structure's order.", "The formation energy is relative to bcc K, fcc Pb, hcp Zn and trigonal Se.", "Our list of phases has no other structure of this formula, so none was compared.", "Without spin–orbit coupling, the gap in r²SCAN+rVV10 of a compound of Pb, Bi or Po can be far wider than the real one, as it is in PbTe and Bi₂Te₃.", "With spin–orbit coupling a gap in r²SCAN+rVV10 is usually too narrow, so it needn't be nearer the real one than the gap without."], "values": {"formation_energy_eV_per_atom": -0.993, "energy_above_hull_meV_per_atom": 23, "cohesive_energy_eV_per_atom": 3.12, "band_gap_eV": 1.67, "gap_is_direct": false, "least_direct_gap_eV": 1.8, "density_g_per_cm3": 4.96, "volume_Å3_per_atom": 27.24, "magnetic_order": "none", "formation_energy_with_spin_orbit_eV_per_atom": -0.967, "band_gap_with_spin_orbit_eV": 1.45, "least_direct_gap_with_spin_orbit_eV": 1.6, "dimensions_of_bonding": 3, "is_polar": false, "nearest_neighbours_Å": {"Zn–Se": 2.39, "Pb–Se": 3.03, "K–Se": 3.36}, "neighbours": {"K": "7 Se at 3.36 to 3.59 Å", "Pb": "6 Se (4 at 3.03 and 2 at 3.15 Å) and 4 Zn at 3.51 Å [PbSe₆ octahedron, angles 85 to 95°]", "Zn": "4 Se (1 at 2.39, 2 at 2.54 and 1 at 2.57 Å), 2 Zn at 3.14 Å and 2 Pb at 3.51 Å [ZnSe₄ tetrahedron, angles 104 to 115°]", "Se1": "3 Zn (2 at 2.54 and 1 at 2.57 Å), 1 Pb at 3.15 Å and 3 K (2 at 3.47 and 1 at 3.59 Å)", "Se2": "1 Zn at 2.39 Å, 2 Pb at 3.03 Å and 4 K (2 at 3.36 and 2 at 3.38 Å)"}, "shortest_distances_of_other_pairs_Å": {"K–K": 3.83, "K–Zn": 3.88}, "lowest_mixture_of_other_formulas": [{"formula": "K2Zn3Se4", "space_group": "Ibam", "share_of_atoms": 0.5, "formation_energy_eV_per_atom": -1.054, "structure_is_from": "the Materials Project"}, {"formula": "K2ZnSe2", "space_group": "Ibam", "share_of_atoms": 0.278, "formation_energy_eV_per_atom": -1.225, "structure_is_from": "the Materials Project"}, {"formula": "PbSe", "space_group": "Fm-3m", "share_of_atoms": 0.222, "formation_energy_eV_per_atom": -0.669, "structure_is_from": "the Materials Project"}], "energy_above_that_mixture_meV_per_atom": 23}, "structure": {"cell": {"a": 16.009, "b": 4.138, "c": 7.929, "beta": 111.03}, "sites": [["K", "4i", 0.1251, 0, 0.5381], ["Pb", "2a", 0, 0, 0], ["Zn", "4i", 0.3269, 0, 0.0224], ["Se", "4i", 0.2105, 0, 0.1768], ["Se", "4i", 0.472, 0, 0.2534]], "relaxed_in": "r²SCAN+rVV10", "before_relaxation": {"source": "a calculated one from the Alexandria database", "space_group": "C2/m", "cell": {"a": 16.288, "b": 4.209, "c": 8.083, "beta": 111}, "sites": [["K", "4i", 0.1245, 0, 0.5416], ["Pb", "2a", 0, 0, 0], ["Zn", "4i", 0.3274, 0, 0.0237], ["Se", "4i", 0.2098, 0, 0.1733], ["Se", "4i", 0.4725, 0, 0.252]]}}, "notes_on_the_results": {"notes": ["Through its 6 Se, Pb shares edges with 2 Pb and 4 Zn, and corners with 2 Zn. Through its 4 Se, Zn shares edges with 2 Pb and 2 Zn, and corners with 1 Pb and 2 Zn (Zn–Se–Zn 109°). That count leaves out K.", "No moments survive from a start with parallel spins.", "The band gap is indirect, from a point near k = (0.57, 0.16, −0.54) to the zone-boundary point k = (0, 0, 0.5). The least direct gap lies at a point near k = (0, 0.12, 0.49). Here k is in the reciprocal axes of the conventional cell."], "on_the_method": {"known_error": "On compounds with a large volume per atom in our tests, it missed measured formation enthalpies by 0.06 eV per atom and volumes by 1.7% on average. Its competing phases and elements may have used any of our builds. Put on one zero, their energies agreed within 0.13 meV per atom in nine of ten, but about one magnetic run in fifty ended in another state."}}, "run_times": {"relaxation_and_ground_state": ["The learned potential PET-MAD, first guess at the structure, which DFT may not use (9 atoms): 12 s on 4 vCPUs (Intel Xeon).", "r²SCAN+rVV10 single point, 3 runs (9 atoms): from 5 s (24 k-points) to 23 s (36 k-points, spin-polarised) on 4 vCPUs (Intel Xeon), summing to 44 s.", "r²SCAN+rVV10 relaxation (9 atoms, 36 k-points, 6 steps): 21 s on 4 vCPUs (Intel Xeon).", "r²SCAN+rVV10 single point with band energies (9 atoms, 48 k-points, bands at 89 k-points): 8 s on 16 vCPUs (Intel Xeon).", "r²SCAN+rVV10 single point with band energies, 2 runs (9 atoms, 48 k-points): 16 s (bands at 45 k-points) and 19 s (bands at 49 k-points) on 4 vCPUs (Intel Xeon).", "r²SCAN+rVV10+SOC single point with band energies, 2 runs (9 atoms, 24 k-points): 5 s (bands at 14 k-points) and 16 s (with a search for the band edges over many further k-points) on 16 vCPUs.", "Together these used 15 vCPU-minutes."]}}